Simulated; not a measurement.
{"formula": "YSc2HfN4", "space_group": "P2/m", "property": "optical response and colour of a metal", "method": {"name": "r²SCAN", "program": "dft", "known_error": "In our tests on 21 metals, its reflectance near 633 nm missed the measured one by 4 percentage points in the median, but by 19 to 28 in copper, TiN and AuAl₂, and in an earlier test by 38 in VN."}, "notes": ["The spectrum is that of independent particles, without local fields or spin–orbit coupling. The free electrons' damping isn't calculated, but taken as 0.1 eV. The transitions between bands are smeared by 0.1 eV, and their lifetimes, which would smooth peaks and dips, are left out.", "A reflectance is a flat surface's at normal incidence, and the colour is that of its mirror reflection in daylight. They and ε are means over polarisations. The film is free-standing and has that mean ε, and the sunlight is AM1.5G. The sphere is far smaller than the wavelength, and a value for a range is a mean over photon energy. The dip is the lowest clear local minimum from 390 to 750 nm, and its place is only rough.", "The lowest plasmon is taken as the first energy at which ε₁ rises through zero with an ε₂ under 2, or under 5 if that zero is sharp. The strongest peak of energy loss can lie far higher."], "structure": {"cell": {"a": 5.611, "b": 3.252, "c": 5.659, "beta": 109.42}, "sites": [["Y", "1a", 0, 0, 0], ["Sc", "1e", 0.5, 0.5, 0], ["Sc", "1g", 0.5, 0, 0.5], ["Hf", "1f", 0, 0.5, 0.5], ["N", "2m", 0.2495, 0, 0.7387], ["N", "2n", 0.2565, 0.5, 0.2655]], "relaxed_in": "r²SCAN", "starting_structure": "a calculated one from the Alexandria database"}, "values": {"unscreened_plasma_energy_of_free_electrons_eV": 5.0, "least_unscreened_plasma_energy_over_polarisations_eV": 4.88, "polarisation_of_plasmon_and_onset": "none, as they are those of the mean ε", "lowest_plasmon_eV": 1.82, "interband_onset_eV": null, "width_of_clear_window_above_plasmon_eV": 0.81, "reflectance_percent": {"450 nm": 21, "550 nm": 10, "633 nm": 1, "650 nm": 2}, "permittivity_at_633_nm": {"ε1": 1.3, "ε2": 0.43}, "dip_in_reflectance": {"wavelength_nm": 640, "reflectance_percent": 1}, "interband_ε2": {"0.5 eV": 0.18, "0.75 eV": 1.4, "1 eV": 1.4, "1.25 eV": 0.43, "1.5 eV": 0.22, "2 eV": 0.09, "3 eV": 3.2, "5 eV": 5.2}, "colour_CIELAB": {"L*": 36, "a*": -7, "b*": -28, "C*": 29}, "sunlight_absorbed_by_an_opaque_piece_percent": 49, "daylight_through_a_10_nm_film_percent": 94, "width_of_hyperbolic_range_eV": 0.0, "absorption_of_a_small_sphere_in_water_um2_per_um3": {"400 to 700 nm": 4.1, "700 to 1350 nm": 35}, "mean_interband_ε2_from_800_to_2500_nm": 0.88}, "ground_state": {"method": "r²SCAN", "program": "dft", "energy_above_hull_meV_per_atom": 50, "magnetic_order": "none"}, "notes_on_the_results": {"notes": ["The free electrons' plasma energy is 5.00 eV (5.1 at 54° from c, 5.0 along b and 4.9 at 34° from a). With the transitions between bands, the lowest plasmon lies at 1.82 eV, where the mean ε₁ rises through zero and ε₂, with the free electrons' part, is 0.53.", "Up to 8 eV, the mean ε₂ of the transitions between bands has local peaks of 2.8 at 0.9 eV and 5.4 at 3.5 eV. It is already over 1 at 0.3 eV, the lowest energy that is looked at, so no onset is given. But it falls under 1 higher up. Counting only energies below 5 eV, it stays there longest from 1.06 eV, and that stretch ends at 2.63 eV. It stays under 1 from the plasmon up to 2.63 eV, which is a clear window of 0.81 eV.", "Between 0.5 and 5 eV, a small sphere of it in water absorbs with its most prominent peak at 1.53 eV, where its cross-section for each volume is 188 μm² per μm³ and ε is −3.6 + 0.75i. The sphere's plasmon needs ε₁ near −3.5 and a small ε₂."]}, "run_times": {"this_property": ["r²SCAN single point with independent-particle optics (8 atoms, 616 k-points, 308-point k-mesh for the optics, 93 bands, k·p interpolation between the k-points): 1.8 min on 4 vCPUs (AMD EPYC)."]}}